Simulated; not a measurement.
{"formula": "Ba2Cu2PuSe5", "space_group": "C2/m", "property": "electric field gradients and quadrupole couplings", "method": {"name": "r²SCAN+rVV10", "program": "dft", "known_error": "In our tests on 74 crystals, none a known magnet or with a U, 83 quadrupole couplings lay typically 10% from the measured ones, but small ones can be far off, and in four salts with nearly degenerate d orbitals Fe's Mössbauer splittings were mostly 1.6 to 3 times too large."}, "notes": ["The gradients are for atoms at rest. Vzz is the tensor's principal value of largest size. A coupling is the size of eQVzz/h, for the isotope's tabulated quadrupole moment Q (Stone, IAEA, INDC(NDS)-0833, 2021). A site's number counts its element's sites in the structure's order.", "Spin–orbit coupling is left out, which can move the gradients at and beside Pu. In our tests it moved some heavy elements' by next to nothing, and Bi's in Bi₂Se₃ by over half.", "The gradients are those of the magnetic state, whose order, uneven filling of the orbitals or slight distortion can give a site a gradient or an asymmetry that the structure's symmetry forbids. Where it makes a site's atoms differ, the largest is given. An NQR line leaves out the hyperfine field of that order, which would split it.", "The remaining notes are on the crystal's structure and ground state.", "A partly filled 5f shell has several states in r²SCAN, and a calculation can end in one that is up to 0.1 eV per atom above the lowest, with another gap and another ranking of the magnetic orders.", "r²SCAN puts the filled 5f levels of plutonium too high and the empty ones too low, so the real gap may be much wider than r²SCAN's.", "r²SCAN+rVV10 can choose the wrong magnetic order, or give one to a crystal that really has none."], "caution": "The crystal's structure or ground state is in some doubt; see the notes after the results.", "structure": {"cell": {"a": 14.089, "b": 4.197, "c": 9.632, "beta": 115.74}, "sites": [["Ba", "4i", 0.1764, 0, 0.7002], ["Cu", "4i", 0.4491, 0, 0.7109], ["Pu", "2a", 0, 0, 0], ["Se", "2d", 0, 0.5, 0.5], ["Se", "4i", 0.1474, 0, 0.3122], ["Se", "4i", 0.3827, 0, 0.0635]], "relaxed_in": "r²SCAN+rVV10", "starting_structure": "a calculated one, made by putting other elements into a structure from the Materials Project or the Crystallography Open Database and relaxing it with the learned potential PET-OMat"}, "values": {"sites": {"Ba": {"Vzz_1e21_V_per_m2": 4.78, "asymmetry": 0.8, "isotope": "137Ba", "quadrupole_coupling_size_MHz": 27.3, "highest_NQR_line_MHz": 15.0}, "Cu": {"Vzz_1e21_V_per_m2": -1.73, "asymmetry": 0.76, "Vzz_axis": "along b", "isotope": "63Cu", "quadrupole_coupling_size_MHz": 9.22, "highest_NQR_line_MHz": 5.04}, "Pu": {"Vzz_1e21_V_per_m2": null}, "Se1": {"Vzz_1e21_V_per_m2": 18.0, "asymmetry": 0.26}, "Se2": {"Vzz_1e21_V_per_m2": 9.3, "asymmetry": 0.53}, "Se3": {"Vzz_1e21_V_per_m2": 7.91, "asymmetry": 0.38}}}, "ground_state": {"method": "r²SCAN+rVV10", "program": "dft", "energy_above_hull_meV_per_atom": 0, "magnetic_order": "antiferromagnetic"}, "notes_on_the_results": {"notes": ["In 10²¹ V/m², Vzz comes out as −14.2 (asymmetry 0.72) at Pu. That isn't given as a value, since the f shell may be partly filled, and this calculation can't be relied on for which of its orbitals are filled.", "By Löwdin's projections, Cu's d orbitals hold 9.74 electrons, and dxy + dx²−y² − (dxz + dyz)/2 − dz² is −0.03, with z along the axis of Vzz. These counts move charge from anions to cations, so they compare only between sites with like neighbours, and to about 0.03 electron. A positive imbalance makes Vzz more positive, but uneven p orbitals, which aren't counted, often outweigh it.", "The remaining notes are on the crystal's structure and ground state.", "The ground state's moments on plutonium are the spins alone, without the orbital moments that spin–orbit coupling brings. The real moments on plutonium, and their order, may be quite different, or they may vanish."]}, "run_times": {"this_property": ["r²SCAN+rVV10 single point with electric field gradients (20 atoms, 96 k-points, spin-polarised): 1.8 min on 16 vCPUs (AMD EPYC).", "r²SCAN+rVV10 single point (20 atoms, 96 k-points, spin-polarised): 2.1 min on 16 vCPUs (AMD EPYC).", "Together these used 62 vCPU-minutes."]}}